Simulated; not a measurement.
{"formula": "Y4ZnBi", "space_group": "F-43m", "property": "magnetic ground state among collinear orders", "method": {"name": "r²SCAN", "program": "dft", "known_error": "On metals with no moment on V to Ni or in an f shell in our tests, it told rightly whether a magnet has a net moment or is an antiferromagnet in 4 of 7, gave moments to 7 of 18 that have no magnetic order, and made weak magnets' moments several times too large. Its competing phases and elements may have used any of our builds. Put on one zero, their energies agreed within 0.13 meV per atom in nine of ten, but about one magnetic run in fifty ended in another state."}, "notes": ["The moments are spins alone, and a site's is that within a sphere whose radius is about 0.4 of its atom's shortest bond.", "A label such as Y1 counts that element's sites, in the structure's order.", "The values with spin–orbit coupling rest on a further run, with no atom moved and the spins started along c. All the others leave it out.", "The polarisation is averaged over about 0.1 eV."], "caution": "Some of these results are doubtful; see the notes after them.", "values": {"magnetic_order": "ferromagnetic", "kind_of_order_is_decided_in_this_method": true, "net_moment_μB_per_formula_unit": 1.45, "magnetisation_T": 0.098, "site_moments_μB": {"Y1": 0.21, "Y2": 0.11, "Y3": 0.18, "Bi": -0.05}, "spin_polarisation_at_fermi_level_percent": 59, "with_spin_orbit": {"sizes_of_spin_moments_μB": {"Y": 0.16}, "net_spin_moment_μB_per_formula_unit": 1.47}, "without_it_on_the_same_k_points": {"sizes_of_spin_moments_μB": {"Y": 0.16}, "net_spin_moment_μB_per_formula_unit": 1.46}, "list_of_orders": [{"order": "parallel spins", "energy_meV_per_magnetic_atom": 0}, {"order": "spins opposed in 2/3 of the Y3–Y3 pairs at 6.22 Å (0.2 μB on only 2/5 of the Y)", "energy_meV_per_magnetic_atom": 7.7}, {"order": "no moments", "energy_meV_per_magnetic_atom": 15.8}]}, "structure": {"cell": {"a": 14.029}, "sites": [["Y", "16e", 0.1132, 0.1132, 0.1132], ["Y", "24f", 0.3113, 0, 0], ["Y", "24g", 0.5636, 0.25, 0.25], ["Zn", "16e", 0.899, 0.899, 0.899], ["Bi", "16e", 0.346, 0.346, 0.346]], "relaxed_in": "r²SCAN", "starting_structure": "a calculated one from the Alexandria database"}, "ground_state": {"method": "r²SCAN", "program": "dft", "energy_above_hull_meV_per_atom": 79}, "notes_on_the_results": {"notes": ["By their coarse meshes of k-points, the list's energies can be several meV off.", "DFT often gives a metal weak moments that the real one lacks, so this one's may not be real.", "This is the lowest state found from seven collinear starts. The list's distances and energies, per Y, are from rougher runs with fewer k-points, on the structure relaxed from parallel spins. With the full k-points, and relaxed only where that promised a gain, the best other state lies 8.0 meV per Y higher.", "The minority spin has a gap of 0.20 eV, with the Fermi level within 0.05 eV of its upper edge."]}}